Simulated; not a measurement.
{"reaction": "[CrO₂Cl(OH)] + 2 H₂O + 3 H⁺ + 3 e⁻ ⇌ [CrCl(OH)₂(H₂O)₃]", "what": "Reduction of Cr(VI) with 1 × chloride, at a net charge of 0, to Cr(III), with a proton for each electron", "ligand": {"name": "chloride", "as_a_neutral_molecule": "HCl", "SMILES_without_its_movable_protons,_and_with_its_donors_numbered": "[Cl-:1]"}, "about": "An equilibrium in water at 25 °C and infinite dilution, of the sort that decides what wet etches, cleans and polishes dissolve and keep in solution. A complex here has one central atom, and is given in its lowest form found, with whatever number of bound waters that has. Ions and ligands are crossed to fill series, so many of these species would really precipitate, polymerise or react further, or form too slowly to be seen, and none of that is considered.", "series": ["Reduction of M(VI) with 1 × chloride, at a net charge of 0, to M(III), with a proton for each electron", "Reduction of Cr(VI) with 1 × L, at a net charge of 0, to Cr(III), with a proton for each electron", "Reduction of Cr(VI) with n × chloride, at a net charge of 0, to Cr(III), with a proton for each electron", "Reduction of Cr(VI) with 1 × chloride, at a net charge of q, to Cr(III), with a proton for each electron"], "method": {"solvent": "There are two models of the water, both inside a continuum. The fuller one gives each solute 12 explicit outer waters, beyond any that are bound to its centre. The other has no outer waters. The continuum has no hydrogen bonds, and hydrates small or highly charged ions too weakly, so without outer waters a reaction that neutralises charge is often too favourable by many powers of ten.", "structures": "The learned potential OrbMol-v2, with a cheap continuum and corrections from DFT, searched the number of bound waters, the donors, the protons' places, the shape and the conformation. The lowest forms were then relaxed in B3LYP-D4 by PySCF, in C-PCM water with SMD's radii, with def2-SVP on H to F, def2-TZVP on heavier atoms (less the main groups' f functions), and diffuse functions on N, chalcogens and halogens. They were ranked by their free energy in ωB97M-V, the main method, less 8 kJ/mol for each bound water, which is our estimate of its gain from outer waters. The lowest was given outer waters, as were any close second and any likely form with one or two more bound waters, which may last only among outer ones. The lowest of those was then taken, by that method and the potential's vibrations, or by DFT's own where those were in doubt. It's used in every method. The model with no outer waters uses the form from which that cluster was begun, which needn't be its own lowest. Except under its clusters, a species is described below as it is with no outer waters.", "outer_waters": "The learned potential searched about 250 arrangements of the outer waters on that form, and B3LYP-D4 relaxed the whole of the likeliest cluster in which the solute keeps its protons and ligands. Its vibrations are from one-sided differences of DFT's forces, less the potential's estimate of their anharmonic error. A solute X has the chemical potential of X(H₂O)₁₂, less that of (H₂O)₁₂ at a twelfth of the liquid's concentration. One minimum so stands for the liquid's many arrangements. Bound waters may come off as it relaxes, which leaves more than 12 outer ones, and those further ones are subtracted at water's own chemical potential. The solute's conformation isn't searched again among the waters, so it may keep an inner hydrogen bond that they would really open. A free ligand, or an ion with only water's ligands, usually has the mean of two or three independent searches. Any CCSD(T) value with outer waters is ωB97M-V's, plus what CCSD(T) changes in the reaction without them, in which each proton is for this counted as H₃O⁺ less H₂O. There is none if a species has another form among the waters.", "free_energies": "All methods share the terms for nuclear motion: a rigid rotor with B3LYP-D4's unscaled harmonic vibrations, from differences of its forces, with Grimme's free-rotor entropy for modes under about 100 cm⁻¹. Small imaginary wavenumbers, which waters' nearly free turns often give, count as real. The terms include the spin's multiplicity and the symmetry number, which for a complex and its clusters is that of its donors on the nearest ideal polyhedron, halved if it's chiral and its ligand isn't. A linear complex has the whole molecule's, if that is larger. Other forms, conformers and orbital degeneracy aren't counted. Solutes are at 1 mol/L, and water is the pure liquid.", "stand_ins": "So it searched again, with a closed-shell element standing in for the centre, for the outer waters of [CrO₂Cl(OH)]. DFT relaxed both results with the real element, and the second was taken if it was clearly lower or a new form.", "energies": "Final energies are single points by PySCF, in the def2-TZVPD basis with density fitting, in SMD's continuum of water at 25 °C, with SMD18's radii for Br and I and at least 2 Å for each metal. Elements past Kr have def2's scalar-relativistic core potentials, and there is no other relativity, no spin–orbit coupling and no counterpoise correction. The second continuum is C-PCM, with 1.2 times the van der Waals radii (1.32 Å for H, and at least 2.4 Å for metals) and no surface tensions. The values in a vacuum are on the same structures. There most ions with two or more negative charges don't bind their last electrons, which only the basis holds in. Open shells are unrestricted. Several fillings of the centre's open shell were tried where its levels lie close.", "water": "With outer waters, a water molecule's chemical potential is the step from (H₂O)₁₂ to (H₂O)₁₃, by the means of about 16 searches of each. Without them, it's that of one molecule in the continuum, at 55.34 mol/L.", "electrons": "The electron is at the standard hydrogen electrode, with H₂ gas at 1 bar calculated in the same method.", "properties": "Charges, spins and Wiberg's bond orders are of ωB97M-V's orbitals in SMD, in intrinsic atomic orbitals that are built on the free atoms' Hartree–Fock orbitals. The frontier levels are that calculation's too, where the lowest empty one is often a diffuse state, and the dipole is about the centre of mass.", "tests": "Of 464 species that were searched again with twice the starts, 13 came out over 14 kJ/mol lower with outer waters, which is 2.5 powers of ten in a constant, and 13 as much higher. The largest fall was 25 kJ/mol. Of 925 searches of outer waters on ions that had several, 1 ended over 25 kJ/mol above their middle one, or the lower of two. Such a stray is left out, but wouldn't be noticed in a complex with a ligand, which nearly always has only one. In 189 reactions with no outer waters, ωB97M-V/def2-QZVPPD was 2.9 kJ/mol from the main method on average (4.2% of their free energies' mean size). In 189 reactions with no outer waters, ωB97M-V by Psi4 was 0.9 kJ/mol from the main method on average (1.3% of their free energies' mean size).", "runs": "The runs below include those on rival forms, whose warnings needn't apply to the forms that are used."}, "no_value_with_outer_waters": "No cluster of [CrO₂Cl(OH)] lasted in DFT: in 5 attempts, a hydroxide or hydronium ion split off.", "results": [{"model": "with no outer waters", "equation": "[CrO₂Cl(OH)] + 2 H₂O + 3 H⁺ + 3 e⁻ ⇌ [CrCl(OH)₂(H₂O)₃]", "known_error": "Against 76 potentials that were measured, or follow from measured constants, ωB97M-V's values with no outer waters were 0.47 V off on average (83% of their mean size), with a mean error of +0.43. The other methods' average misses were: PBE0-D3(BJ) 0.36, r²SCAN-D4 0.27, LC-ωPBE-D3(BJ) 0.44, CCSD(T) 0.29 (on 12). Between like-charged cases that differ only in the ion or the ligand, the 104 changes were off by 29% of their measured mean size, and 99% of the 83 of 0.2 V or more had the right sign. Within one oxidation state, the 46 changes were off by 18% of their measured mean size, and 100% of the 35 of 0.2 V or more had the right sign. The check of ωB97M-V, whose marks were 0.3 V, 50% and 85%, was missed. For the 4 with this case's charges, the mean error was +0.25. For the 2 with this ion, the mean error was +0.24. For the 6 with this ligand, the mean error was +0.51, with a standard deviation of 0.38.", "standard potential against the hydrogen electrode, in V": {"ωB97M-V": 1.52, "PBE0-D3(BJ)": 1.34, "r²SCAN-D4": 0.84, "LC-ωPBE-D3(BJ)": 1.43}, "agreement": "The 4 methods agree in sign, and span 0.68, or 45% of ωB97M-V's value. They share the structures and the model of the water, whose errors aren't in that spread.", "in_another_continuum": {"ωB97M-V in C-PCM": 1.5}}], "change_per_unit_of_pH_V": -0.059, "free_energy's_parts_kJ_per_mol, with H₂ as the reductant": {"ωB97M-V energy in a vacuum": -528.1, "ωB97M-V SMD solvation": -48.7, "B3LYP-D4 nuclear motion, with spin and symmetry": 137.2, "total with no outer waters": -439.6}, "species": [{"species": "[CrO₂Cl(OH)]", "spin": "singlet", "coordination_number": 4, "shape": "tetrahedral", "bonds_to_the_centre": [{"donor": "Cl", "B3LYP-D4_lengths_Å": [2.151], "ωB97M-V_bond_orders": [0.76]}, {"donor": "O", "B3LYP-D4_lengths_Å": [1.558, 1.56], "ωB97M-V_bond_orders": [1.84, 1.83]}, {"donor": "OH", "B3LYP-D4_lengths_Å": [1.725], "ωB97M-V_bond_orders": [0.94]}], "ωB97M-V_charges_e": {"Cr": 1.38, "Cl": -0.35, "O, on average": -0.4, "OH": -0.22}, "most_positive_proton": {"on": "O", "ωB97M-V_charge_e": 0.446, "B3LYP-D4_bond_length_Å": 0.98}, "ωB97M-V_levels_eV": {"highest filled": -11.577, "lowest empty": -2.078}, "ωB97M-V_dipole_D": 3.56, "ωB97M-V_SMD_solvation_energy_kJ_per_mol": -31.9, "B3LYP-D4_zero_point_energy_kJ_per_mol": 57.1, "symmetry_number": 1, "searched": {"relaxations by the learned potential": 132, "constitutions ranked by DFT": 2, "forms that DFT began to relax": 6}, "B3LYP-D4_harmonic_wavenumbers_cm⁻¹": "185 219 278 293 373 402 460 744 787 1065 1073 3664", "B3LYP-D4_atoms_Å": "Cr 0.000 0.000 0.000; Cl -1.263 1.741 -0.022; O 1.206 0.292 0.941; O 0.518 -0.356 -1.607; O -0.831 -1.205 0.541; H 1.373 0.026 -1.896"}, {"species": "[CrCl(OH)₂(H₂O)₃]", "spin": "quartet", "spins_tried": ["quartet"], "ωB97M-V_⟨S²⟩": 3.77, "coordination_number": 6, "shape": "octahedral", "opposite_each_other": ["Cl and OH", "H₂O and H₂O", "H₂O and OH"], "bonds_to_the_centre": [{"donor": "Cl", "B3LYP-D4_lengths_Å": [2.392], "ωB97M-V_bond_orders": [0.42]}, {"donor": "OH", "B3LYP-D4_lengths_Å": [1.893, 1.897], "ωB97M-V_bond_orders": [0.62, 0.59]}, {"donor": "H₂O", "B3LYP-D4_lengths_Å": [2.072, 2.072, 2.127], "ωB97M-V_bond_orders": [0.29, 0.29, 0.23]}], "ωB97M-V_charges_e": {"Cr": 1.45, "Cl": -0.7, "H₂O, on average": 0.15, "OH, on average": -0.61}, "ωB97M-V_spin_on_the_centre": 2.89, "most_positive_proton": {"on": "O", "ωB97M-V_charge_e": 0.438, "B3LYP-D4_bond_length_Å": 0.973}, "ωB97M-V_levels_eV": {"highest filled": -9.577, "lowest empty": 0.553}, "ωB97M-V_dipole_D": 3.36, "ωB97M-V_SMD_solvation_energy_kJ_per_mol": -142.2, "B3LYP-D4_zero_point_energy_kJ_per_mol": 267.3, "symmetry_number": 1, "searched": {"relaxations by the learned potential": 132, "constitutions ranked by DFT": 5, "forms that DFT began to relax": 7}, "B3LYP-D4_harmonic_wavenumbers_cm⁻¹": "84 99 113 128 142 148 166 176 187 202 208 223 229 234 269 316 357 384 461 524 528 533 565 616 665 690 733 763 1574 1576 1580 3728 3732 3740 3792 3796 3802 3805 3816", "B3LYP-D4_atoms_Å": "Cr 0.000 0.000 0.000; Cl 1.464 -0.582 -1.799; O -1.575 -0.799 -1.082; O 1.575 0.974 0.929; O 0.300 -1.607 0.955; O -0.365 1.841 -0.999; O -1.203 0.656 1.311; H -0.240 1.824 -1.962; H -2.300 -1.126 -0.522; H 2.447 0.567 0.788; H -1.335 0.024 2.033; H 0.924 -2.178 0.483; H -1.256 2.199 -0.853; H -1.329 -1.541 -1.661; H 1.465 1.037 1.893", "its_clusters_with_outer_waters": [{"hydrogen_bonds_given_to_the_outer_waters": 7, "hydrogen_bonds_taken_from_them": 6, "ωB97M-V_charge_on_them_e": 0.03, "B3LYP-D4_bonds_to_the_centre_Å": {"Cl": [2.409], "OH": [1.936, 1.954], "H₂O": [2.041, 2.052, 2.057]}, "ωB97M-V_chemical_potential_less_that_with_no_outer_waters_kJ_per_mol": -35.4}], "the_first_cluster's_B3LYP-D4_atoms_Å": "Cr 0.000 0.000 0.000; Cl 1.388 -0.543 -1.893; O -1.385 -1.345 -0.663; O 1.390 1.394 0.580; O 0.842 -1.363 1.086; O -0.954 1.429 -1.130; O -1.156 0.497 1.494; H -0.440 1.925 -1.815; H -2.333 -1.027 -0.687; H 2.341 1.070 0.627; H -1.206 -0.255 2.103; H 1.017 -1.017 1.986; H -1.484 2.134 -0.657; H -1.367 -2.178 -0.127; H 1.158 1.743 1.482; O -2.396 3.377 0.007; H -1.794 3.854 0.622; H -2.970 2.814 0.572; O -3.637 1.289 1.278; H -4.085 1.219 2.134; H -2.691 0.964 1.422; O 2.818 1.957 -3.144; H 2.500 1.151 -2.680; H 3.402 2.396 -2.506; O 1.373 4.034 -0.425; H 0.938 3.956 -1.299; H 1.467 3.099 -0.142; O -3.906 -0.466 -0.781; H -3.969 0.151 -0.009; H -4.555 -1.164 -0.608; O 3.343 -2.099 0.630; H 2.370 -1.875 0.748; H 3.590 -2.577 1.436; O 0.264 2.243 2.883; H 0.039 3.152 2.586; H -0.418 1.654 2.451; O -0.413 4.590 1.535; H 0.260 4.521 0.806; H -0.428 5.520 1.805; O 3.894 0.557 0.652; H 4.340 0.804 1.476; H 3.811 -0.433 0.684; O 0.352 3.079 -2.862; H -0.073 3.375 -3.681; H 1.248 2.740 -3.113; O 1.560 -0.217 3.651; H 1.258 0.705 3.537; H 2.526 -0.165 3.586; O -0.780 -3.428 0.969; H -0.101 -2.711 1.156; H -1.327 -3.479 1.766"}], "run_times": ["a search by a learned potential (OrbMol-v2, with a cheap continuum), with single points and forces by B3LYP-D4 in C-PCM water in PySCF, 2 runs (9 to 15 atoms): 85 to 156 s each on 8 vCPUs (AMD EPYC).", "relaxation of the likeliest forms by B3LYP-D4 in C-PCM water, in PySCF, 2 runs (3 to 9 atoms): 17 to 153 s each on 4 vCPUs (AMD EPYC).", "a search by a learned potential (OrbMol-v2, with a cheap continuum), with single points by B3LYP-D4 in C-PCM water in PySCF (3 atoms): 18 s on 8 vCPUs (AMD EPYC).", "vibrations by B3LYP-D4 in C-PCM water, in PySCF, 3 runs (2 to 6 atoms): 5 to 53 s each on 4 vCPUs (AMD EPYC).", "def2-TZVPD single points in PySCF, in four functionals in SMD water, and in ωB97M-V also in C-PCM and a vacuum, 7 runs (2 to 15 atoms): 5 to 452 s each on 4 vCPUs (AMD EPYC).", "a search for forms with more bound waters by a learned potential (OrbMol-v2, with a cheap continuum), with single points by B3LYP-D4 in C-PCM water in PySCF (9 atoms): 23 s on 8 vCPUs (AMD EPYC).", "a search of outer waters by a learned potential (OrbMol-v2, with a cheap continuum), 2 runs (42 to 51 atoms): 607 to 839 s each on 32 vCPUs (AMD EPYC).", "relaxation with outer waters by B3LYP-D4 in C-PCM water, in PySCF, 3 runs (42 to 51 atoms): 1,237 to 2,554 s each on 16 vCPUs (AMD EPYC).", "a search of outer waters by a learned potential (OrbMol-v2, with a cheap continuum), with a closed-shell stand-in for the centre (42 atoms): 894 s on 32 vCPUs (AMD EPYC).", "relaxation of the likeliest forms by B3LYP-D4 in C-PCM water, in PySCF (15 atoms): 714 s on 8 vCPUs (Intel Xeon).", "vibrations by B3LYP-D4 in C-PCM water, in PySCF (15 atoms): 277 s on 16 vCPUs (AMD EPYC).", "vibrations with outer waters by B3LYP-D4 in C-PCM water, in PySCF, 3 runs (51 atoms): 1,409 to 1,952 s each on 32 vCPUs (AMD EPYC).", "def2-TZVPD single points in PySCF, in three functionals in SMD water (51 atoms): 1,941 s on 16 vCPUs (AMD EPYC).", "relaxation by B3LYP-D4 in C-PCM water, in PySCF (2 atoms): 17 s on 4 vCPUs (AMD EPYC)."]}